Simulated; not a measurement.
{"formula": "Ca2ZrO4", "space_group": "Pbam", "property": "point defect", "of": {"defect": "Ca on Zr's site"}, "method": {"name": "DD-RSH-CAM supercell at one k-point, with the atoms held where r²SCAN left them after a search in PBEsol, and corrected for its size", "program": "VASP 6.6.1, with our DFT code for the band gap and the permittivities, and pydefect 0.10.1 for the correction", "known_error": "This sort of defect wasn't checked systematically, but donors' levels deeper than 0.1 eV were 0.4 eV from measured ones on average, and anion vacancies' 0.2 eV."}, "notes": ["Charges from +2 to −2 were calculated, in a supercell of 84 atoms whose images lie 11.4 Å apart. There, at one mean-value k-point, away from Γ, VASP relaxed 14 defect structures with PBEsol, and then, with r²SCAN, the best at each charge that the defect held. A relaxation stops, often at its first step in the second functional, once it is predicted to gain under 4 meV more in the first or 8 meV in the second, and that gain is counted. One that runs out of steps may have up to 50 meV left. The size correction (after Kumagai and Oba) uses a static permittivity of 13 to 25 by axis.", "VASP then ran DD-RSH-CAM on four of the defect's structures and on the perfect cell, with the atoms held. Those are the states that were stable in r²SCAN or might become so, and the hybrid hasn't tested any other charge. The valence-band top is the perfect cell's highest level, moved by r²SCAN's step from its k-point to the true top, and the gap of 6.9 eV is DD-RSH-CAM's by our DFT code. DD-RSH-CAM's share of exact exchange falls from 100% at short range to 26% at long range, which is the inverse of the crystal's electronic permittivity, and is half way between at 0.3 Å. Where a band edge is made of d levels whose shell isn't full, DD-RSH-CAM's gap can be far too wide: by 1 to 3 eV in the monoxides from MnO to NiO (Liu et al., 2020, J. Phys.: Condens. Matter 32, 015502). In our tests it is 0.7 eV too wide in TiO₂, whose shell is empty, and in LiCoO₂, whose cobalt has no moment, it is 6.5 eV where HSE06 gives 4.2.", "This Ca has no valence electron left to give once the defect's charge is −2, so at 0 the further holes are on the host's atoms. Only the nearest neighbours are listed, so longer bonds may be left out.", "The remaining notes are on the crystal's structure and ground state.", "The gap in r²SCAN is typically 20 to 30% too narrow, by our tests."], "caution": "Some of these results are doubtful; see the notes after them.", "structure": {"cell": {"a": 5.716, "b": 9.854, "c": 3.289}, "sites": [["Ca", "4g", 0.0667, 0.3197, 0], ["Zr", "2b", 0, 0, 0.5], ["O", "4g", 0.2293, 0.0439, 0], ["O", "4h", 0.1389, 0.8055, 0.5]], "relaxed_in": "r²SCAN", "starting_structure": "a calculated one from the Open Quantum Materials Database"}, "values": {"host_band_gap_eV": 6.95, "stable_charges": [0, -1, -2], "further_charges_may_be_stable": true, "transition_levels": [{"charges": "0/-1", "above_valence_band_eV": 1.33, "below_conduction_band_eV": 5.62}, {"charges": "-1/-2", "above_valence_band_eV": 2.53, "below_conduction_band_eV": 4.42}]}, "ground_state": {"method": "r²SCAN", "program": "our DFT code", "energy_above_hull_meV_per_atom": 0, "magnetic_order": "none"}, "notes_on_the_results": {"notes": ["As the Fermi level rises through the gap, the defect's charge goes from 0 to −1, then −2. (0/−1) lies 1.33 eV above the valence-band top and 5.62 eV below the conduction-band bottom. (−1/−2) lies 2.53 eV above the valence-band top and 4.42 eV below the conduction-band bottom. No positive state was found to be stable in the gap.", "Counting from the valence-band top, the study from r²SCAN's energies, in HSE06's gap of 5.5 eV, has (0/−1) not settled; (−1/−2) at 1.71 eV. That puts (−1/−2) 3.75 eV below HSE06's conduction-band bottom. That study's energy at a charge of −1 isn't plain r²SCAN's, whose self-interaction tends to spread a carrier. The trapped hole's energy is taken from its orbital, as calculated in the same structure without that carrier.", "At a charge of −2, it has 6 O at 2.25 to 2.36 Å, where Zr had 6 O at 2.07 to 2.15 Å. At a charge of −1, with one unpaired electron and 83% of the atoms' spin on one O, it has 6 O at 2.19 to 2.34 Å, where Zr had 6 O at 2.07 to 2.15 Å. At a charge of 0, it has 6 O at 2.16 to 2.38 Å, where Zr had 6 O at 2.07 to 2.15 Å, and lies 0.4 Å off the site, and 2 O atoms have moved 0.6 to 0.8 Å off their sites, and two O have formed a bond of 1.54 Å.", "At a charge of 0, DD-RSH-CAM leaves a force of 0.9 eV/Å, net of any in the perfect cell, on an atom, so that state might gain up to some tenths of an eV by relaxing. With self-interaction taken out, the study in r²SCAN traps a hole 1.71 eV from the valence-band top, at a charge of −1. Methods can differ by half an eV or more on such a carrier, even on one structure.", "At a charge of +1, r²SCAN's own state would be stable. It is left out, since this method can't put a further hole's energy on the same footing as the trapped first one's, so the defect may well turn positive.", "The remaining notes are on the crystal's structure and ground state.", "Learned potentials relaxed some other structures of this formula and put them higher, and DFT didn't calculate them, so one may still be lower."]}, "run_times": {"this_property": ["Our DFT code, r²SCAN DFPT permittivity and Born charges with their ground state (14 atoms, 60 k-points, further k-points of its own for the field's response): 9 s on 16 vCPUs (AMD EPYC).", "Our DFT code, RPA@r²SCAN dielectric matrix at one q-point with its ground state (14 atoms, 4 k-points, 773 empty bands, 150 eV screening cutoff): 17 s on 16 vCPUs (AMD EPYC).", "Our DFT code, DD-RSH-CAM single point (14 atoms, 30 k-points): 32 s on 16 vCPUs (AMD EPYC).", "Our DFT code, DD-RSH-CAM's screened stand-in single point with band energies (14 atoms, 30 k-points, bands at 1 k-point): 46 s on 16 vCPUs (AMD EPYC).", "Our DFT code, r²SCAN single point (14 atoms, 60 k-points): 12 s on 4 vCPUs (Intel Xeon Platinum 8259CL).", "Our DFT code, HSE06 single point with band energies (14 atoms, 30 k-points, bands at 1 k-point): 30 s on 16 vCPUs (AMD EPYC).", "Our DFT code, r²SCAN single point with band energies (14 atoms, 135 k-points, bands at 4 k-points): 13 s on 4 vCPUs (Intel Xeon 6975P-C).", "Our DFT code, r²SCAN DFPT Γ-point phonons, permittivity and Born charges with their ground state (14 atoms, 60 k-points, further k-points of its own for the field's response): 68 s on 4 vCPUs (Intel Xeon 6975P-C).", "pydefect, finite-size charge corrections, 25 runs: 2 to 5 s each on 4 vCPUs, summing to 66 s.", "Its runs, timed or not, include those on the perfect crystal, and the semilocal search for the defect's structures."]}}